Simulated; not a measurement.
{"material": "amorphous SiO₂/largely crystalline HfO₂ with an oxide layer of 50% Nb and 50% Tm, at 10.9×10¹⁴ cations/cm²", "family": "thinner and thicker dipole layers between amorphous silica and largely crystalline hafnia", "design": {"dopant": "Nb", "codopant": "Tm", "share": 50, "cations": 12}, "added_cations_1e14_per_cm2": {"Nb": 5.44, "Tm": 5.44}, "method": "Learned potentials made this structure. NEP89 quenched the two films, and PET-MAD relaxed them, and then, with every mass set to 25 u, melted the middle of the stack at 5000 K, held it at 3200 K for 4.5 ps, cooled it to 1400 K in 9 ps and then to 100 K, and relaxed it. r²SCAN in our DFT code at 500 eV (PAW, Γ point, dipole correction) then relaxed it for up to 12 steps, towards 0.12 eV/Å. Atoms tagged 0 stayed where the potentials put them, and those tagged 2 moved as one body. The undoped stacks' and crystalline oxides' values were calculated beforehand in our DFT code, with the same PAW files. A threshold shift is the vacuum step of a blank, which is the same stack with a layer of HfO₂, less this stack's. The learned potential is poor for open 4f shells, so it melted Lu in place of Tm, and only the DFT relaxation tells the two apart. There Tm is trivalent, with its 4f electrons held in the core, so their levels are left out of the gap. The blank's layer has as many cations as this one. What HSE06 adds to the blank is taken from a blank with eight. No cell was tested for whether bonds still join the silica to the hafnia.", "check_against_measurements": "At this dose the method failed its check. With La, Al and Y, mean shifts from the blank were 0.37 V off, where predicting no shift gives 0.29, though the three came out in the measured order. From the stack with no layer, which wasn't the check's zero, they were 0.20 V off. The measured values were interpolated or scaled from other doses, and the other elements and quantities are unchecked at this one. No measured shift was compared for Nb. No measured shift was compared for Tm.", "limits": "There is no silicon channel, gate metal or fixed charge, and the layer was put at the interface by hand. The potentials have no explicit long-range electrostatics. PET-MAD's energies favour large dipoles more than r²SCAN's do, so it probably exaggerates differences between layers. The slab's free faces can set its gap. The melt's height is fixed by an assumed volume for each oxide, which the added thickness mostly repeats.", "note": "This is one small glass. Its step scatters from glass to glass by 0.6 to 1.2 V, depending on the layer, so only the mean of many is a prediction. A state's shares are as our DFT code divides it among the atoms, and another division would give other shares.", "caution": "Some of these results are doubtful; see the notes after them.", "zero_of_the_shifts": "The blank only adds HfO₂ to HfO₂, which should shift nothing, yet its vacuum step lies 0.41 ± 0.05 V from that of the stack with no layer, for an unknown cause. So the zero of these shifts is unsure by about that much, and those from the blank were mostly more negative than the measured ones. This layer's mean shift is negative from the blank and positive from the stack with no layer, so the calculation doesn't show which way it moves a threshold.", "threshold_shift_of_all_cells_V": {"mean": -0.107, "standard_error": 0.078, "cells": 128, "mean_from_the_stack_with_no_layer": 0.303}, "r2SCAN": {"vacuum_step_hafnia_less_silica_eV": -2.434, "slab_gap_eV": 2.959, "highest_filled_state_shares": {"O": 0.95, "Si": 0.03, "Hf": 0.0, "Nb": 0.0, "Tm": 0.02}, "lowest_empty_state_shares": {"O": 0.33, "Si": 0.0, "Hf": 0.09, "Nb": 0.57, "Tm": 0.01}, "threshold_shift_V": 0.452, "largest_force_left_eV_per_angstrom": 0.106, "dopants": {"Nb": {"effective_coordination_number": 4.81, "oxygen_bond_angstrom": 1.932, "share_of_its_oxygens_on_Si": 0.32, "share_of_its_oxygens_on_Hf": 0.48}, "Tm": {"effective_coordination_number": 5.0, "oxygen_bond_angstrom": 2.2, "share_of_its_oxygens_on_Si": 0.41, "share_of_its_oxygens_on_Hf": 0.38}}, "Si_O_Si_bridges": 39, "oxygens_on_one_Si": 18, "O_O_bonds": 0}, "structure_from_the_learned_potentials": {"cell_angstrom": [10.5, 10.5, 31.0], "elements": "O O O O Si O Si O O O O O Si O O Si Si Si O Si Si O O O Si O Si O O Si O O O Si O O O O O Si Si O O Si O O O O O Si Si O O O O O O Si Si O Si O O O Si Si O O Si O O Si O O Hf Hf O O O O O O O O O Hf Hf O Hf O Hf Hf Hf Hf O O Hf O Hf O O O O O O O O Hf Hf O Hf Hf Hf O O O Hf O O O O O O Hf O Hf O O O O O O Hf Hf O O O Hf O O O O Hf Hf Nb Nb O O O O O O O Tm Nb O O O Tm Tm O O O O Nb O Tm O O Nb O O O O O Nb O Tm O Tm", "tags": "101100001101111010111001000011101101111100010001011101000000111001010010112112121122211212111222212212111212222211222221211211111212212111122212111111111111111111111111111111111111", "positions_angstrom": [[4.054, 8.89, 9.7], [8.443, 6.073, 7.917], [9.366, 0.082, 14.811], [4.572, 0.937, 15.933], [9.724, 2.888, 8.398], [2.887, 0.908, 8.102], [4.263, 3.494, 7.07], [10.034, 6.24, 5.907], [0.693, 9.401, 10.225], [8.963, 10.321, 11.484], [4.219, 4.968, 6.403], [8.911, 6.256, 10.548], [3.391, 1.839, 9.399], [5.074, 5.404, 13.276], [0.547, 4.058, 12.003], [7.697, 0.242, 5.928], [1.846, 3.058, 11.91], [8.454, 5.959, 6.283], [7.259, 1.914, 10.963], [4.551, 4.107, 12.56], [2.533, 4.813, 17.262], [3.634, 6.554, 8.265], [2.22, 6.694, 6.101], [7.437, 4.253, 9.579], [1.938, 1.7, 7.016], [7.77, 4.581, 5.693], [6.352, 8.117, 6.187], [4.83, 7.526, 6.043], [7.602, 7.656, 12.482], [8.81, 1.444, 11.091], [2.407, 7.042, 13.715], [3.028, 2.708, 6.314], [8.904, 8.797, 9.095], [8.683, 5.28, 9.293], [8.655, 2.882, 7.211], [9.455, 1.852, 9.665], [10.19, 7.937, 12.03], [5.337, 3.746, 11.166], [2.256, 2.31, 10.51], [6.888, 3.508, 10.922], [7.491, 9.409, 8.571], [9.236, 10.458, 5.484], [0.541, 7.594, 8.002], [10.431, 9.507, 11.654], [6.641, 9.567, 5.455], [3.904, 3.24, 8.663], [10.012, 4.357, 9.033], [6.59, 9.886, 9.797], [6.643, 8.289, 7.77], [3.8, 7.237, 9.773], [2.503, 6.933, 15.299], [5.066, 6.739, 10.632], [7.672, 0.173, 7.562], [2.423, 6.92, 10.568], [0.144, 10.117, 7.769], [0.609, 8.67, 5.6], [5.844, 3.1, 6.899], [0.024, 8.908, 8.85], [0.727, 7.261, 6.401], [7.322, 1.73, 5.376], [8.916, 6.887, 12.047], [2.958, 4.279, 12.15], [3.94, 5.079, 18.0], [1.306, 0.767, 5.844], [0.179, 10.134, 6.139], [5.084, 9.921, 10.434], [0.671, 2.4, 7.817], [9.628, 5.822, 13.074], [3.73, 6.478, 6.668], [7.495, 7.1, 5.641], [4.479, 0.928, 10.18], [7.357, 3.101, 6.282], [6.052, 8.44, 14.528], [10.477, 0.443, 19.75], [7.326, 7.194, 25.196], [0.874, 3.813, 21.478], [10.254, 8.94, 22.012], [8.473, 1.944, 25.624], [4.859, 5.446, 21.996], [8.8, 3.696, 23.811], [2.555, 3.303, 20.53], [10.038, 6.663, 19.562], [3.223, 5.441, 25.622], [0.826, 3.692, 23.618], [0.787, 8.944, 25.577], [0.946, 0.024, 21.459], [6.509, 10.464, 21.567], [8.475, 8.942, 25.624], [6.235, 3.869, 21.537], [6.074, 3.696, 23.612], [8.849, 3.441, 16.591], [5.987, 0.546, 17.849], [0.553, 7.19, 21.294], [7.326, 3.694, 25.198], [3.229, 8.948, 25.621], [6.033, 8.946, 25.566], [4.665, 8.946, 24.091], [4.515, 7.362, 20.003], [9.917, 8.945, 24.102], [3.228, 1.945, 25.62], [4.77, 9.046, 21.92], [3.545, 3.694, 23.803], [7.772, 0.691, 18.762], [8.082, 4.111, 14.775], [1.87, 8.586, 20.505], [3.549, 7.195, 23.811], [9.919, 5.371, 21.886], [4.665, 1.946, 24.091], [7.329, 0.193, 25.198], [0.784, 1.946, 25.579], [9.916, 1.945, 24.103], [2.078, 3.693, 25.201], [3.72, 9.295, 19.92], [7.269, 8.696, 21.229], [8.798, 7.198, 23.806], [6.028, 5.445, 25.568], [2.078, 7.194, 25.202], [6.075, 7.193, 23.61], [0.828, 7.197, 23.617], [1.887, 5.694, 21.379], [3.548, 0.197, 23.804], [1.617, 5.755, 18.265], [5.178, 2.019, 21.876], [2.083, 0.194, 25.203], [7.162, 5.738, 20.886], [5.925, 7.286, 21.467], [7.945, 4.411, 18.198], [2.859, 0.432, 18.701], [8.188, 0.89, 21.252], [0.781, 5.449, 25.57], [4.628, 2.73, 13.426], [8.471, 5.447, 25.621], [4.662, 5.444, 24.093], [3.951, 1.943, 20.127], [6.032, 1.947, 25.565], [2.877, 0.444, 21.155], [7.024, 2.268, 16.658], [8.786, 5.034, 19.93], [5.344, 0.268, 19.918], [8.801, 0.194, 23.812], [0.827, 0.193, 23.622], [6.076, 0.194, 23.611], [2.875, 1.42, 17.017], [9.912, 5.448, 24.097], [5.58, 8.178, 16.395], [9.221, 3.896, 13.342], [2.496, 5.357, 15.743], [1.211, 7.541, 16.119], [1.482, 0.694, 15.716], [9.795, 5.382, 16.715], [1.742, 2.06, 13.161], [5.125, 3.803, 19.927], [5.232, 3.871, 15.72], [3.544, 5.4, 20.099], [5.62, 2.231, 14.973], [0.726, 10.204, 12.829], [3.799, 7.7, 15.892], [0.081, 1.921, 21.909], [1.446, 6.126, 12.144], [5.818, 4.217, 17.657], [4.839, 9.268, 17.962], [6.962, 9.76, 16.603], [2.169, 3.233, 17.244], [4.656, 2.147, 18.155], [0.414, 1.056, 14.237], [9.573, 8.396, 17.487], [8.995, 10.359, 16.95], [10.172, 2.827, 14.829], [7.792, 4.14, 12.122], [0.067, 6.843, 17.474], [9.445, 2.071, 12.456], [5.415, 9.564, 12.004], [7.925, 3.271, 20.691], [6.906, 1.286, 14.004], [10.22, 3.528, 19.824], [9.122, 1.709, 19.809], [6.226, 6.653, 17.025], [7.166, 9.845, 13.355], [9.606, 1.946, 17.661], [5.441, 7.302, 12.591]]}, "structure_after_r2SCAN": {"cell_angstrom": [10.5, 10.5, 31.0], "elements": "O O O O Si O Si O O O O O Si O O Si Si Si O Si Si O O O Si O Si O O Si O O O Si O O O O O Si Si O O Si O O O O O Si Si O O O O O O Si Si O Si O O O Si Si O O Si O O Si O O Hf Hf O O O O O O O O O Hf Hf O Hf O Hf Hf Hf Hf O O Hf O Hf O O O O O O O O Hf Hf O Hf Hf Hf O O O Hf O O O O O O Hf O Hf O O O O O O Hf Hf O O O Hf O O O O Hf Hf Nb Nb O O O O O O O Tm Nb O O O Tm Tm O O O O Nb O Tm O O Nb O O O O O Nb O Tm O Tm", "tags": "101100001101111010111001000011101101111100010001011101000000111001010010112112121122211212111222212212111212222211222221211211111212212111122212111111111111111111111111111111111111", "positions_angstrom": [[4.031, 8.888, 9.65], [8.443, 6.073, 7.917], [9.457, 0.17, 14.722], [4.709, 0.894, 15.702], [9.724, 2.888, 8.398], [2.887, 0.908, 8.102], [4.263, 3.494, 7.07], [10.034, 6.24, 5.907], [0.708, 9.424, 10.207], [8.98, 10.319, 11.467], [4.219, 4.968, 6.403], [8.926, 6.262, 10.524], [3.397, 1.838, 9.379], [5.264, 5.288, 13.189], [0.6, 4.1, 11.947], [7.697, 0.242, 5.928], [1.9, 3.105, 11.848], [8.454, 5.959, 6.283], [7.287, 1.88, 10.903], [4.619, 4.081, 12.423], [2.677, 4.826, 16.921], [3.634, 6.554, 8.265], [2.22, 6.694, 6.101], [7.45, 4.235, 9.491], [1.938, 1.7, 7.016], [7.77, 4.581, 5.693], [6.352, 8.117, 6.187], [4.83, 7.526, 6.043], [7.557, 7.648, 12.411], [8.842, 1.436, 11.054], [2.891, 7.12, 13.439], [3.028, 2.708, 6.314], [8.904, 8.807, 9.11], [8.693, 5.281, 9.273], [8.655, 2.882, 7.211], [9.485, 1.828, 9.639], [10.176, 7.97, 12.038], [5.366, 3.727, 11.016], [2.262, 2.321, 10.472], [6.917, 3.473, 10.817], [7.491, 9.409, 8.571], [9.236, 10.458, 5.484], [0.541, 7.594, 8.002], [10.454, 9.52, 11.627], [6.641, 9.567, 5.455], [3.904, 3.24, 8.663], [10.012, 4.357, 9.033], [6.584, 9.864, 9.808], [6.643, 8.289, 7.77], [3.698, 7.258, 9.747], [2.732, 6.951, 15.037], [4.839, 6.697, 10.72], [7.672, 0.173, 7.562], [2.244, 6.999, 10.432], [0.144, 10.117, 7.769], [0.609, 8.67, 5.6], [5.844, 3.1, 6.899], [0.024, 8.908, 8.85], [0.727, 7.261, 6.401], [7.322, 1.73, 5.376], [8.896, 6.908, 12.011], [3.02, 4.327, 12.066], [4.06, 5.09, 17.691], [1.306, 0.767, 5.844], [0.179, 10.134, 6.139], [5.055, 9.91, 10.397], [0.671, 2.4, 7.817], [9.639, 5.845, 13.028], [3.73, 6.478, 6.668], [7.495, 7.1, 5.641], [4.485, 0.927, 10.16], [7.357, 3.101, 6.282], [6.091, 8.459, 14.449], [10.609, 0.456, 19.456], [7.513, 7.265, 24.879], [1.046, 3.903, 21.166], [10.411, 9.002, 21.704], [8.661, 2.016, 25.307], [5.024, 5.516, 21.683], [8.987, 3.767, 23.494], [2.73, 3.395, 20.245], [10.213, 6.711, 19.232], [3.41, 5.512, 25.305], [1.013, 3.763, 23.301], [0.974, 9.015, 25.26], [1.114, 0.069, 21.141], [6.7, 10.543, 21.244], [8.662, 9.014, 25.307], [6.412, 3.95, 21.224], [6.261, 3.768, 23.295], [8.969, 3.45, 16.365], [6.168, 0.627, 17.607], [0.697, 7.263, 20.953], [7.513, 3.766, 24.881], [3.416, 9.019, 25.304], [6.22, 9.017, 25.248], [4.852, 9.018, 23.774], [4.671, 7.426, 19.713], [10.104, 9.016, 23.785], [3.416, 2.016, 25.303], [4.944, 9.11, 21.626], [3.732, 3.766, 23.486], [7.911, 0.747, 18.588], [8.076, 4.057, 14.62], [2.021, 8.666, 20.208], [3.737, 7.266, 23.494], [10.087, 5.455, 21.585], [4.852, 2.018, 23.774], [7.516, 0.264, 24.88], [0.972, 2.017, 25.262], [10.104, 2.017, 23.786], [2.266, 3.764, 24.884], [3.878, 9.369, 19.651], [7.428, 8.776, 20.878], [8.985, 7.269, 23.489], [6.216, 5.517, 25.251], [2.266, 7.266, 24.885], [6.263, 7.264, 23.293], [1.015, 7.269, 23.3], [2.04, 5.782, 21.041], [3.736, 0.268, 23.487], [1.77, 5.831, 17.884], [5.347, 2.109, 21.585], [2.27, 0.265, 24.886], [7.337, 5.818, 20.592], [6.099, 7.359, 21.146], [8.094, 4.458, 17.942], [2.977, 0.491, 18.463], [8.366, 0.996, 21.037], [0.968, 5.52, 25.252], [4.673, 2.656, 13.221], [8.658, 5.518, 25.304], [4.85, 5.515, 23.776], [4.102, 2.01, 19.859], [6.22, 2.019, 25.248], [3.041, 0.519, 20.899], [7.132, 2.258, 16.47], [8.957, 5.119, 19.619], [5.487, 0.356, 19.648], [8.989, 0.266, 23.495], [1.014, 0.265, 23.305], [6.264, 0.265, 23.294], [3.036, 1.456, 16.778], [10.1, 5.519, 23.78], [5.734, 8.186, 16.303], [9.274, 3.907, 13.213], [2.655, 5.348, 15.386], [1.317, 7.513, 15.638], [1.561, 0.683, 15.609], [9.914, 5.388, 16.405], [1.832, 2.11, 13.101], [5.314, 3.87, 19.617], [5.28, 3.828, 15.496], [3.714, 5.462, 19.787], [5.723, 2.212, 14.735], [0.804, 10.223, 12.76], [3.934, 7.658, 15.831], [0.248, 1.993, 21.567], [1.491, 6.166, 12.086], [5.967, 4.266, 17.38], [4.951, 9.336, 17.754], [7.148, 9.721, 16.502], [2.273, 3.264, 16.953], [4.77, 2.196, 17.897], [0.501, 1.091, 14.136], [9.813, 8.418, 17.226], [9.177, 10.381, 16.842], [10.286, 2.906, 14.705], [7.849, 4.102, 11.997], [0.244, 6.847, 17.093], [9.537, 2.075, 12.38], [5.341, 9.54, 11.967], [8.124, 3.363, 20.432], [7.027, 1.274, 13.803], [10.411, 3.633, 19.524], [9.316, 1.799, 19.573], [6.376, 6.638, 16.912], [7.158, 9.793, 13.138], [9.73, 2.001, 17.502], [5.203, 7.281, 12.673]]}, "notes_on_the_results": {"known_limit": "Where our DFT code holds a lanthanide's 4f shell in the core, it uses pslibrary's PAW files with an added f projector. That projector was set by agreement with VASP, so a repeat in VASP isn't wholly independent. "}, "run_times": ["melt and quench of 2 cells with the learned potential PET-MAD, 64 runs (180 atoms): 2,581 to 5,042 s each on 4 vCPUs (AMD EPYC, Intel Xeon).", "r²SCAN relaxation in our DFT code, 128 runs (180 atoms): 157 to 736 s each on 16 vCPUs (AMD EPYC, Intel Xeon).", "HSE06 single point in our DFT code, 4 runs (180 atoms): 952 to 1,019 s each on 16 vCPUs (AMD EPYC)."]}